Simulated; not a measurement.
{"material": "TiNi₂Ga on BP(110)", "family": "metallic compounds on III–V and II–VI semiconductors", "design": {"semiconductor": "BP", "face": "(110)", "contact": "TiNi2Ga"}, "name": "TiNi₂Ga on BP(110)", "semiconductor": "BP", "semiconductor_face": "(110)", "contact": "TiNi2Ga", "contact_structure": "relaxed from COD 1522461", "contact_space_group": "Fm-3m", "spin": "none, so any magnetic order is left out", "terminating_element": null, "segregated_element": null, "method": "Periodic cells of alternating semiconductor and contact, each with two interfaces and its own orientation of the contact, which takes the strain. The learned potential PET-MAD chose each cell's endings and arrangement. Our DFT code then relaxed all but the semiconductor's middle in r²SCAN (PAW, 480 eV). A barrier joins r²SCAN's Fermi level to the bulk's HSE06 band edges through the electrostatic potential in that middle, with spin–orbit coupling in the valence edge. It and the interface energy are means of the cell's two interfaces. The interface energy is against the bulk semiconductor and the strained contact, whose strain energy is the learned potential's, at the chemical potentials given, and against the pure element for any added atoms. A relaxation has settled once its forces are under 0.12 eV/Å and the next step promises under 0.03 eV, or once they are under 0.35 eV/Å and two steps have gained under 0.03 eV.", "check_against_measurements": {"summary": "This method failed its comparison with measurements on such contacts. Against 47 published barriers of cleanly laid contacts on III–V crystals, nearly all pure metals and two on an antimony-covered face, it was 0.30 eV off (root mean square), and 0.19 eV too low on average. The difference between two contacts on one crystal was 0.22 eV off, which is worse than the 0.17 eV of predicting none, though the difference between two semiconductors under one metal did beat that. These compounds, the ordered alloys and interface energies are unchecked. So these values are this method's, and aren't known to be a real contact's.", "properties": {}}, "notes": ["with one cell, the barrier is that of the arrangement found, and another search could give a different one", "every interface is clean and at 0 K; the search lets the outer 3 to 4 Å of each crystal mix, which for a reactive metal can take up most or all of the contact, as that may be only 11 Å thick", "the search is short and can miss the lowest arrangement, and the barriers have no image lowering or band bending", "the k-mesh is shifted to leave out the zone's centre, so states at a band's very edge aren't sampled; a negative barrier means that the Fermi level lies in the band, and its size is rough", "VASP supplied the band edges' small steps from the k-mesh to the true extrema, and the spin–orbit shift"], "caution": "Some of these results are doubtful; see the notes after them.", "electron_barrier_eV": 1.35, "hole_barrier_eV": 0.6, "hse06_band_gap_eV": 1.95, "interface_energy_J_per_m2": 1.33, "values_are": "means over the cells", "cells_without_a_result": 0, "barrier_standard_error_eV": 0.14, "barrier_standard_error_is": "from the 0.14 eV by which such a contact's cells usually scatter", "chemical_potentials_against_the_elements_eV": {"B": -0.48, "P": -0.48, "Ti": -0.75, "Ni": -0.37, "Ga": -0.75}, "cells": [{"contact_face": "(110)", "contact_strains_percent": [-4.8, -4.8], "area_angstrom2": 43.6, "formula": "B43Ga14Ni28P45Ti14", "electron_barrier_eV": 1.35, "hole_barrier_eV": 0.6, "interface_energy_J_per_m2": 1.33, "k_mesh": [6, 4, 1], "largest_force_eV_per_angstrom": 0.091, "relaxation_settled": true, "thickest_mixed_layer_angstrom": 0.0, "contact_atoms": 56, "contact_atoms_over_3.6_angstrom_from_the_semiconductors": 40, "structure_from_the_learned_potential": {"lattice_angstrom": [[3.205, 4.532, 0.0], [-6.409, 4.532, 0.0], [-0.019, 2.253, 39.223]], "species": ["Ga", "Ga", "Ti", "Ti", "Ni", "Ni", "Ni", "Ni", "Ni", "Ga", "Ni", "Ni", "Ni", "Ga", "Ti", "Ti", "B", "P", "B", "P", "P", "P", "P", "P", "B", "B", "B", "B", "B", "P", "B", "P", "P", "P", "P", "B", "P", "B", "B", "B", "P", "B", "P", "B", "P", "B", "P", "B", "P", "B", "P", "B", "P", "B", "P", "B", "P", "B", "P", "B", "P", "B", "P", "B", "P", "B", "P", "B", "P", "B", "P", "B", "P", "B", "P", "B", "P", "B", "P", "B", "P", "B", "P", "B", "P", "B", "P", "P", "P", "B", "P", "B", "B", "B", "B", "P", "B", "P", "P", "P", "P", "B", "B", "P", "Ti", "Ti", "Ga", "Ni", "Ni", "Ni", "Ga", "Ni", "Ni", "Ni", "Ni", "Ni", "Ti", "Ti", "Ga", "Ga", "Ti", "Ti", "Ni", "Ni", "Ga", "Ga", "Ni", "Ni", "Ti", "Ti", "Ni", "Ni", "Ga", "Ga", "Ni", "Ni", "Ti", "Ti", "Ni", "Ni", "Ga", "Ga", "Ni", "Ni"], "cartesian_positions_angstrom": [[-3.234, 7.557, -16.232], [0.072, 5.253, -16.135], [-4.673, 5.186, -16.175], [-1.71, 3.098, -16.1], [-0.739, 0.763, -16.261], [0.785, 2.974, -16.209], [-2.275, 5.45, -15.611], [-4.091, 2.848, -15.576], [-5.696, 4.097, -14.148], [-0.019, 1.85, -14.195], [-4.04, 6.482, -14.066], [-0.796, 4.263, -13.985], [-2.41, 1.903, -13.898], [-3.284, 4.281, -13.876], [1.534, 4.194, -13.91], [-1.612, 6.453, -12.945], [1.604, 2.377, -12.103], [-3.232, 8.05, -12.105], [-1.585, 2.209, -11.972], [-0.072, 3.449, -11.987], [-3.172, 3.275, -11.841], [-4.796, 5.7, -10.511], [-1.6, 5.676, -10.472], [1.614, 5.629, -10.406], [0.028, 0.026, -10.423], [-3.202, 4.558, -10.374], [-0.011, 4.547, -10.369], [1.615, 2.276, -8.852], [-1.599, 6.798, -8.846], [-3.185, 7.938, -8.84], [-1.6, 2.266, -8.814], [-3.209, 3.404, -8.801], [0.004, 3.395, -8.806], [-4.799, 5.67, -7.235], [-1.599, 5.668, -7.228], [0.007, 0.004, -7.227], [-1.601, 1.133, -7.214], [-3.2, 4.534, -7.205], [0.002, 4.53, -7.207], [-1.6, 6.798, -5.615], [-3.203, 3.401, -5.607], [1.606, 2.268, -5.619], [-3.2, 7.935, -5.618], [-1.6, 2.266, -5.608], [0.002, 3.4, -5.607], [-3.205, 4.532, -4.006], [-1.602, 5.665, -4.006], [0.0, 0.0, -4.006], [-4.807, 5.665, -4.006], [0.0, 4.532, -4.006], [-1.602, 1.133, -4.006], [-1.602, 6.798, -2.403], [-3.205, 3.399, -2.403], [1.602, 2.266, -2.403], [-3.205, 7.931, -2.403], [-1.602, 2.266, -2.403], [0.0, 3.399, -2.403], [-3.205, 4.532, -0.801], [-1.602, 5.665, -0.801], [0.0, 0.0, -0.801], [-4.807, 5.665, -0.801], [0.0, 4.532, -0.801], [-1.602, 1.133, -0.801], [-1.602, 6.798, 0.801], [-3.205, 3.399, 0.801], [1.602, 2.266, 0.801], [-3.205, 7.931, 0.801], [-1.602, 2.266, 0.801], [0.0, 3.399, 0.801], [-3.205, 4.532, 2.403], [-1.602, 5.665, 2.403], [0.0, 0.0, 2.403], [-4.807, 5.665, 2.403], [0.0, 4.532, 2.403], [-1.602, 1.133, 2.403], [-1.602, 6.798, 4.006], [-3.205, 3.399, 4.006], [1.602, 2.266, 4.006], [-3.205, 7.931, 4.006], [-1.602, 2.266, 4.006], [0.0, 3.399, 4.006], [-3.204, 4.53, 5.616], [-1.602, 5.667, 5.626], [-0.004, -0.003, 5.603], [-4.81, 5.66, 5.608], [-0.004, 4.531, 5.6], [-1.607, 1.132, 5.62], [-3.212, 7.921, 7.198], [-0.016, 3.399, 7.195], [1.592, 2.262, 7.208], [-3.195, 3.4, 7.231], [-1.61, 2.259, 7.24], [-1.6, 6.804, 7.244], [-0.027, 0.007, 8.76], [-0.013, 4.549, 8.768], [-4.809, 5.621, 8.796], [-3.191, 4.551, 8.813], [-1.615, 1.136, 8.867], [-1.605, 5.693, 8.902], [0.013, 3.262, 10.238], [-3.294, 7.972, 10.379], [-4.806, 6.73, 10.364], [-1.615, 6.904, 10.493], [-3.247, 3.513, 10.494], [-1.638, 1.91, 11.34], [-4.896, 4.182, 12.298], [-0.1, 4.272, 12.272], [0.773, 1.895, 12.283], [2.387, 4.257, 12.375], [-0.857, 6.473, 12.459], [-3.246, 6.371, 12.585], [-2.514, 4.083, 12.545], [-0.906, 2.835, 13.971], [0.906, 5.434, 14.012], [-2.439, 7.495, 14.598], [-3.963, 5.282, 14.651], [1.476, 3.084, 14.488], [-1.492, 5.175, 14.567], [0.052, 0.709, 14.525], [-3.254, 3.011, 14.625], [-1.573, 1.85, 16.445], [-4.791, 4.115, 16.741], [-2.384, 4.115, 16.774], [0.853, 1.866, 16.644], [-3.163, 6.378, 16.75], [0.015, 4.118, 16.603], [2.416, 4.093, 16.644], [-0.772, 6.38, 16.78], [-1.574, 5.247, 18.848], [1.632, 2.98, 18.764], [-2.355, 7.539, 18.971], [0.848, 5.27, 18.648], [0.027, 0.716, 18.749], [-3.176, 2.981, 18.864], [-0.79, 2.958, 18.665], [-3.997, 5.221, 18.955], [-4.778, 4.115, 21.174], [-1.587, 1.849, 20.875], [0.819, 1.849, 20.839], [-2.352, 4.131, 20.968], [0.041, 4.111, 20.864], [-3.19, 6.384, 21.011], [-0.788, 6.358, 20.967], [2.43, 4.115, 20.833]]}, "structure_relaxed_in_r2scan": {"lattice_angstrom": [[3.205, 4.532, 0.0], [-6.409, 4.532, 0.0], [-0.049, 2.26, 39.303]], "species": ["Ga", "Ga", "Ti", "Ti", "Ni", "Ni", "Ni", "Ni", "Ni", "Ga", "Ni", "Ni", "Ni", "Ga", "Ti", "Ti", "B", "P", "B", "P", "P", "P", "P", "P", "B", "B", "B", "B", "B", "P", "B", "P", "P", "P", "P", "B", "P", "B", "B", "B", "P", "B", "P", "B", "P", "B", "P", "B", "P", "B", "P", "B", "P", "B", "P", "B", "P", "B", "P", "B", "P", "B", "P", "B", "P", "B", "P", "B", "P", "B", "P", "B", "P", "B", "P", "B", "P", "B", "P", "B", "P", "B", "P", "B", "P", "B", "P", "P", "P", "B", "P", "B", "B", "B", "B", "P", "B", "P", "P", "P", "P", "B", "B", "P", "Ti", "Ti", "Ga", "Ni", "Ni", "Ni", "Ga", "Ni", "Ni", "Ni", "Ni", "Ni", "Ti", "Ti", "Ga", "Ga", "Ti", "Ti", "Ni", "Ni", "Ga", "Ga", "Ni", "Ni", "Ti", "Ti", "Ni", "Ni", "Ga", "Ga", "Ni", "Ni", "Ti", "Ti", "Ni", "Ni", "Ga", "Ga", "Ni", "Ni"], "cartesian_positions_angstrom": [[-3.214, 7.527, -16.238], [0.07, 5.23, -16.107], [-4.704, 5.146, -16.181], [-1.715, 3.031, -16.067], [-0.752, 0.721, -16.335], [0.797, 2.966, -16.267], [-2.323, 5.346, -15.748], [-4.129, 2.748, -15.452], [-5.715, 4.099, -14.12], [-0.034, 1.848, -14.208], [-4.056, 6.476, -14.117], [-0.827, 4.3, -13.949], [-2.424, 1.92, -13.815], [-3.295, 4.294, -13.871], [1.525, 4.192, -13.908], [-1.683, 6.447, -12.889], [1.617, 2.39, -12.124], [-3.228, 8.072, -12.058], [-1.566, 2.207, -11.945], [-0.086, 3.458, -11.977], [-3.172, 3.261, -11.837], [-4.797, 5.716, -10.497], [-1.604, 5.663, -10.452], [1.61, 5.633, -10.38], [0.031, 0.05, -10.4], [-3.208, 4.553, -10.363], [-0.006, 4.537, -10.353], [1.619, 2.286, -8.846], [-1.602, 6.794, -8.828], [-3.18, 7.943, -8.829], [-1.608, 2.271, -8.798], [-3.217, 3.402, -8.784], [0.003, 3.393, -8.793], [-4.797, 5.673, -7.23], [-1.602, 5.664, -7.218], [0.007, 0.008, -7.219], [-1.603, 1.134, -7.204], [-3.205, 4.533, -7.195], [0.001, 4.53, -7.199], [-1.602, 6.797, -5.611], [-3.204, 3.4, -5.602], [1.605, 2.269, -5.617], [-3.2, 7.936, -5.614], [-1.601, 2.266, -5.603], [0.002, 3.4, -5.603], [-3.205, 4.532, -4.006], [-1.602, 5.665, -4.006], [0.0, 0.0, -4.006], [-4.807, 5.665, -4.006], [0.0, 4.532, -4.006], [-1.602, 1.133, -4.006], [-1.602, 6.798, -2.403], [-3.205, 3.399, -2.403], [1.602, 2.266, -2.403], [-3.205, 7.931, -2.403], [-1.602, 2.266, -2.403], [0.0, 3.399, -2.403], [-3.205, 4.532, -0.801], [-1.602, 5.665, -0.801], [0.0, 0.0, -0.801], [-4.807, 5.665, -0.801], [0.0, 4.532, -0.801], [-1.602, 1.133, -0.801], [-1.602, 6.798, 0.801], [-3.205, 3.399, 0.801], [1.602, 2.266, 0.801], [-3.205, 7.931, 0.801], [-1.602, 2.266, 0.801], [0.0, 3.399, 0.801], [-3.205, 4.532, 2.403], [-1.602, 5.665, 2.403], [0.0, 0.0, 2.403], [-4.807, 5.665, 2.403], [0.0, 4.532, 2.403], [-1.602, 1.133, 2.403], [-1.602, 6.798, 4.006], [-3.205, 3.399, 4.006], [1.602, 2.266, 4.006], [-3.205, 7.931, 4.006], [-1.602, 2.266, 4.006], [0.0, 3.399, 4.006], [-3.203, 4.535, 5.611], [-1.599, 5.671, 5.622], [-0.004, -0.003, 5.596], [-4.812, 5.663, 5.602], [-0.006, 4.532, 5.594], [-1.608, 1.131, 5.613], [-3.209, 7.923, 7.187], [-0.02, 3.398, 7.18], [1.589, 2.269, 7.193], [-3.188, 3.407, 7.22], [-1.61, 2.258, 7.223], [-1.595, 6.815, 7.238], [-0.017, 0.002, 8.745], [-0.014, 4.549, 8.757], [-4.81, 5.629, 8.772], [-3.186, 4.578, 8.79], [-1.616, 1.127, 8.846], [-1.604, 5.711, 8.888], [0.019, 3.254, 10.229], [-3.305, 7.988, 10.366], [-4.782, 6.735, 10.337], [-1.602, 6.918, 10.512], [-3.242, 3.535, 10.446], [-1.701, 1.911, 11.281], [-4.904, 4.184, 12.295], [-0.111, 4.287, 12.261], [0.758, 1.912, 12.202], [2.356, 4.294, 12.335], [-0.872, 6.469, 12.502], [-3.261, 6.372, 12.587], [-2.531, 4.093, 12.506], [-0.949, 2.742, 13.841], [0.856, 5.337, 14.14], [-2.434, 7.491, 14.645], [-3.985, 5.243, 14.713], [1.466, 3.021, 14.448], [-1.529, 5.141, 14.562], [0.043, 0.69, 14.49], [-3.24, 2.987, 14.62], [-1.519, 1.865, 16.414], [-4.774, 4.106, 16.826], [-2.35, 4.122, 16.748], [0.89, 1.874, 16.628], [-3.139, 6.372, 16.828], [0.053, 4.124, 16.528], [2.437, 4.071, 16.598], [-0.748, 6.37, 16.764], [-1.56, 5.267, 18.893], [1.646, 3.0, 18.786], [-2.336, 7.572, 19.126], [0.869, 5.305, 18.559], [0.033, 0.729, 18.773], [-3.172, 2.995, 18.904], [-0.8, 2.959, 18.613], [-4.006, 5.222, 19.072], [-4.736, 4.135, 21.273], [-1.58, 1.842, 20.855], [0.843, 1.859, 20.931], [-2.327, 4.143, 21.05], [0.055, 4.107, 20.853], [-3.163, 6.395, 21.152], [-0.778, 6.339, 21.081], [2.445, 4.109, 20.914]]}}], "notes_on_the_results": {"notes": ["in cell 1 the two interfaces together are rich in the semiconductor's anions, as the search could choose among a face's endings and add atoms; a real contact with fewer to draw on could have another barrier", "the chemical potentials given are in the middle of the range that the two crystals allow; the search could add or remove atoms at those, as if from a reservoir, and the interface energy includes what that gained; had the two crystals been their only source, with pure elements left over, the same cells would give about 1.5 J/m², or less if those elements reacted in turn"]}, "run_times": ["structure search with the learned potential PET-MAD (144 atoms): 730 s on 16 vCPUs (AMD EPYC).", "r²SCAN relaxation in our DFT code (144 atoms): 121 s on 16 vCPUs (AMD EPYC).", "r²SCAN single point in our DFT code (144 atoms): 1,034 s on 16 vCPUs (AMD EPYC)."]}